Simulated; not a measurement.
{"formula": "LaPd2As2", "space_group": "I4/mmm", "property": "sound speeds, the Debye temperature, and rough estimates of the thermal conductivity", "method": {"name": "Christoffel's equation for sound, starting from the crystal as relaxed in rVV10", "program": "VASP 6.6.1", "in_general": "The elastic constants, from strained cells in the ground state's own method, give the speeds and the Debye temperature. Cahill's model gives the conductivity of a glass, and Slack's formula a rough one for the crystal, with no scattering calculated and the anharmonicity guessed from Poisson's ratio. In our test on 51 measured crystals, with r²SCAN's elastic constants, Slack's was typically off by a factor of 2.6, either way. The ground state's own program gives the stresses. Our own scripts fit the elastic constants to them, and apply the published formulas."}, "caution": "Some of these results are doubtful; see the notes after them.", "structure": {"cell": {"a": 4.402, "c": 10.597}, "sites": [["La", "2a", 0, 0, 0], ["Pd", "4d", 0, 0.5, 0.25], ["As", "4e", 0, 0, 0.3791]], "relaxed_in": "rVV10", "starting_structure": "a calculated one from the Materials Project"}, "values": {"longitudinal_sound_speed_of_a_polycrystal_in_km/s": null, "shear_sound_speed_of_a_polycrystal_in_km/s": null, "Debye_mean_of_the_sound_speeds_in_km/s": null, "highest_sound_speed_in_any_direction_in_km/s": null, "lowest_sound_speed_in_any_direction_in_km/s": null, "acoustic_impedance_of_a_polycrystal_in_MRayl": null, "Debye_temperature_from_the_elastic_constants_in_K": null, "least_lattice_thermal_conductivity_at_300_K_by_Cahill's_model_in_W/(m_K)": null, "lattice_thermal_conductivity_at_300_K_by_Slack's_formula_in_W/(m_K)": null}, "notes_on_the_results": {"notes": ["Sound, from the elastic constants by VASP's rVV10: not settled, since a strained cell's calculation failed."]}, "run_times": {"this_calculation": ["The learned potential PET-OMat, finite-difference Hessian to precondition DFT's relaxation (5 atoms): 11 s on 4 vCPUs (AMD EPYC).", "VASP, rVV10 relaxation in a fixed cell for the elastic constants, unfinished (5 atoms, 15×15×15 k-mesh): 6.0 h on 16 vCPUs (AMD EPYC).", "Together these used 96 vCPU-hours."]}}